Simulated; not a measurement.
{"formula": "Cs3La2YSe6", "space_group": "C2/m", "property": "spin–orbit splittings at the band edges", "method": {"name": "r²SCAN with spin–orbit coupling", "program": "dft", "known_error": "In our tests on 11 semiconductors with no atom heavier than tellurium, r²SCAN's split-off energies were typically 5% under the measured ones (in Carrier and Wei, arXiv:cond-mat/0403409), while its gaps are usually too narrow, and its spin splittings have had only one test against measurement (Sakano et al., arXiv:1205.3005)."}, "notes": ["The bands, and so the gap, were made self-consistent with spin–orbit coupling, with no atom moved.", "The crystal has an inversion, which with time reversal keeps every level twofold, so no band's spins are split.", "Coordinates of k are in the reciprocal axes of the conventional cell.", "The remaining notes are on the crystal's structure and ground state.", "The gap in r²SCAN+rVV10 is typically 20 to 30% too narrow, by our tests."], "values": {"r²SCAN_gap_without_the_coupling_eV": 2.41, "r²SCAN_gap_with_the_coupling_eV": 2.28, "valence_top_at": "Γ", "conduction_bottom_at": "zone-boundary point k = (0, 1, 0)", "valence_spin_splitting_meV": 0, "valence_spin_splitting_coefficient_α_eV_Å": 0, "conduction_spin_splitting_meV": 0, "conduction_spin_splitting_coefficient_α_eV_Å": 0}, "structure": {"cell": {"a": 7.577, "b": 13.124, "c": 8.695, "beta": 106.9}, "sites": [["Cs", "2a", 0, 0, 0], ["Cs", "4g", 0, 0.3308, 0], ["La", "4h", 0, 0.1665, 0.5], ["Y", "2d", 0, 0.5, 0.5], ["Se", "4i", 0.2425, 0, 0.6919], ["Se", "8j", 0.2243, 0.3392, 0.6906]], "relaxed_in": "r²SCAN+rVV10", "starting_structure": "a calculated one from the Alexandria database"}, "ground_state": {"method": "r²SCAN+rVV10", "program": "dft", "energy_above_hull_meV_per_atom": 6, "magnetic_order": "none"}, "notes_on_the_results": {"notes": ["Without the coupling, the valence edge at Γ has three levels within 162 meV. With it, the second pair of levels there lies 101 meV lower than the first, and the third 466 meV lower. The closest fit to one threefold level has a split-off energy of 392 meV. That doesn't count as a value, since without the coupling another level lies 410 meV lower, and the coupling here may be strong enough to mingle the two.", "Without the coupling, the conduction edge isn't a threefold level that lies clear of the other bands, so it gets no split-off energy."]}, "run_times": {"this_property": ["r²SCAN single point, 2 runs (12 atoms): 11 s (3×3×3 k-mesh) and 33 s (100 k-points) on 4 vCPUs (Intel Xeon).", "r²SCAN single point with band energies (12 atoms, 3×3×3 k-mesh, bands at 73 k-points): 12 s on 16 vCPUs (Intel Xeon).", "r²SCAN single point with band energies, 2 runs (12 atoms, 3×3×3 k-mesh): 29 s (bands at 33 k-points) and 31 s (bands at 30 k-points) on 4 vCPUs (Intel Xeon).", "r²SCAN+SOC single point with band energies (12 atoms, 3×3×3 k-mesh, with a search for the band edges over many further k-points): 14 s on 16 vCPUs (AMD EPYC).", "Together these used 14 vCPU-minutes."]}}